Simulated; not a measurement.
{"conductor": "Mo (bcc)", "grain_boundary": "asymmetric 50.1° boundary (2 -3 0)/(-2 8 -7) (Σ39)", "series": ["Asymmetric high-angle grain boundaries in Mo (bcc)", "The asymmetric 50.1° boundary (2 -3 0)/(-2 8 -7) (Σ39) in cubic conductors"], "method_of_the_energies": "Plane-wave PAW DFT in our DFT code, at 0 K, without vibrations or spin–orbit coupling. The periodic cell has 211 atoms, and two boundaries about 16 Å apart, which an inversion makes alike. r²SCAN relaxed its atoms (to 0.015 eV/Å, on a coarser mesh, and without the program's test for saddles) and its third vector. The energies are single points on a mesh of 18 k-points in the whole zone, in a single layer along the normal, with a Gaussian smearing of 0.15 eV extrapolated to none, and with the search for lower electronic states on. Those in PBEsol and RPBE are on r²SCAN's structures, scaled evenly to each method's own bulk volume. The plane waves fade out smoothly around 450 eV in r²SCAN, 450 eV in PBEsol and 450 eV in RPBE. The boundary's energy is the excess over the perfect crystal, on the same k-points in the plane, so that much of their error cancels.", "method_of_the_resistance": "Landauer transmission at zero bias between two semi-infinite perfect crystals, from plane-wave PAW DFT in our DFT code, in r²SCAN, PBEsol and LAK (the meta-GGA of Lebeda, Aschebrock and Kümmel), all on one structure. The junction's potential comes from a slab of 312 atoms, with about 15 Å or more of each crystal, k-points that span 38 Å or more, a Gaussian smearing of 0.1 eV and no search for lower electronic states. Each crystal's potential comes from a bulk run of its own. The plane waves fade out smoothly around 450 eV in r²SCAN, 300 eV in PBEsol and 570 eV in LAK. The conductance per area, G, is averaged over the electrons' energies at 300 K, with the atoms at rest, and is summed over 42 inequivalent k-points in r²SCAN, on a fixed mesh of 10×8. With G₁ and G₂ the perfect crystals' ballistic conductances, the specific resistance is 1/G − (1/G₁ + 1/G₂)/2, a formula that takes the arriving electrons' directions to be randomised. 1 fΩ m² is 10⁻¹⁵ Ω m². The junction is one boundary of the periodic cell, cut midway to the next on each side, and not relaxed again. The program's second, refined self-consistent run was left out.", "structure_found_by": "Learned potentials only proposed the structures. 2 independent searches, and one more from their best, made 3,703 trials on the learned NEP89 and PET-MAD-XS, many with annealing, that varied the grains' slide and the boundary's number of atoms. The learned PET-MAD ranked the best. r²SCAN relaxed 5 candidates, and this is the lowest that ended soundly, as the relaxation's mesh ranked them. No larger repeat was tried, and the search kept the boundary to a layer about 10 Å thick.", "tests": "These tests began from our usual meshes, which have a single layer of k-points along the normal. We tested one randomly drawn high-angle boundary in each of nine conductors, in r²SCAN. Grains about 1.7 times as thick changed the energy by at most 3%. Outside MoSi2, they changed the resistance by 4% in Cu and by under 2% in the rest. In six, 18 Å of each crystal in place of 11, and a finer sum over k-points, each changed the resistance by under 1%. MoSi2's changed by 7% with a longer slab and by 2% with a finer sum. Searches twice as long, from other seeds, changed the energy by at most 1.9% for eight boundaries in elemental metals and eight in compounds, but two of their resistances by 5 and 9%. For one boundary each in CoAl, RhAl, IrAl, NiSi and NiSi2, 22 Å of each crystal in place of 15 changed the resistance by at most 0.4%, though a crystal's potential had strayed by up to 0.5 eV. On 15 ordered grain boundaries in 11 conductors, 25 Å of each crystal in the slab changed the resistance by at most 0.5%. As a second code, SIESTA with TBtrans repeated 21 of our smaller general boundaries and faults in PBEsol, on the same structures and by the same formula. Of those, 9 had guests, and all were drawn at random. Our DFT code's whole resistance differed from SIESTA's by a median 0.9%, and by at most 19%.", "lab_check": "This method missed its lab check. As a share of what measured polycrystals show for each boundary crossed, which is itself uncertain by up to twofold, the median resistance of three to five clean general boundaries was about 110% in Al, 30% in Cu and 30% in Ni. Against less certain measurements it was about 110% in Ag, 50% in Au and 90% in Mo. In Zn the search gave too few boundaries to compare. Earlier studies by this method missed too, as real boundaries in bulk metals resisted more than the calculated ones. These energies haven't been compared with measurements.", "geometry": {"chosen": "At random, from the boundaries with unlike planes on the two sides that fit a small periodic cell, are turned by over 15° and lie over 10° from a symmetric one, leaving out those near Σ3 to Σ11. It stands for a general boundary, but isn't a draw from a real film's.", "lower grain": {"plane": "(2 -3 0)", "along_x": "[0 0 -1]"}, "upper grain": {"plane": "(-2 8 -7)", "along_x": "[-1 -2 -2]"}, "disorientation_deg": 50.1, "that_smallest_equivalent_rotation's_axis_from_the_boundary's_normal_deg": 90, "sigma": 39, "largest_strain_of_either_grain_in_the_plane_percent": 0.0, "r²SCAN_lattice_constants_A": [3.151, 3.151, 3.151]}, "energy_J_m2": {"r²SCAN": 2.18, "PBEsol": 2.12, "RPBE": 1.95}, "resistance": {"r²SCAN": {"specific_resistance_fOhm_m2": 0.97, "conductance_per_fOhm_m2": 0.5508, "perfect_crystal's_ballistic_conductance_per_fOhm_m2": {"lower grain": 1.19, "upper grain": 1.17}, "percent_of_channels_reflected": {"lower grain": 53.8, "upper grain": 53.1}, "percent_that_must_reflect_for_want_of_a_channel_at_the_same_wavevector_of_this_cell": {"lower grain": 6.0, "upper grain": 5.0}, "change_in_the_resistance_on_every_other_k_point_percent": 1.0}, "PBEsol": {"specific_resistance_fOhm_m2": 0.922, "conductance_per_fOhm_m2": 0.5753, "perfect_crystal's_ballistic_conductance_per_fOhm_m2": {"lower grain": 1.23, "upper grain": 1.22}, "percent_of_channels_reflected": {"lower grain": 53.3, "upper grain": 52.7}, "percent_that_must_reflect_for_want_of_a_channel_at_the_same_wavevector_of_this_cell": {"lower grain": 6.0, "upper grain": 5.0}, "change_in_the_resistance_on_every_other_k_point_percent": -0.1}, "LAK": {"specific_resistance_fOhm_m2": 1.03, "conductance_per_fOhm_m2": 0.5246, "perfect_crystal's_ballistic_conductance_per_fOhm_m2": {"lower grain": 1.15, "upper grain": 1.13}, "percent_of_channels_reflected": {"lower grain": 54.3, "upper grain": 53.6}, "percent_that_must_reflect_for_want_of_a_channel_at_the_same_wavevector_of_this_cell": {"lower grain": 6.0, "upper grain": 4.0}, "change_in_the_resistance_on_every_other_k_point_percent": 2.2}}, "its_range_across_methods_as_percent_of_their_mean": 11.0, "resistivity_that_one_such_boundary_across_a_line_every_10_nm_would_add_uOhm_cm": {"r²SCAN": 9.7, "PBEsol": 9.22, "LAK": 10.3}, "resistance_over_that_of_a_wall_that_scatters_every_electron_at_random": {"r²SCAN": 1.1, "PBEsol": 1.1, "LAK": 1.2}, "copper_by_the_same_methods": {"of": "the same boundary", "specific_resistance_fOhm_m2": {"r²SCAN": 0.241, "PBEsol": 0.239, "LAK": 0.248}, "this_one's_over_that": {"r²SCAN": 4.0, "PBEsol": 3.9, "LAK": 4.2}}, "another_form_of_this_boundary": {"about": "In r²SCAN, the next form, as the relaxation's mesh ranked them.", "energy_J_m2": 2.21, "specific_resistance_fOhm_m2": 1.02}, "the_boundary": {"about": "In r²SCAN, against the perfect crystal with as many atoms. An atom is disturbed if its dozen or so nearest neighbours lie, as a root mean square, over 0.27 Å from their places on either side.", "repeat's_area_A2": 107.4, "excess_volume_A3_per_A2": 0.25, "disturbed_atoms_per_nm2": 32.6, "thickness_of_their_layer_A": 5.2, "change_in_pairs_within_3.8_A_per_nm2": {"Mo–Mo": -9.3}, "shortest_distances_A": {"Mo–Mo": {"here": 2.4, "in_the_bulk": 2.73}}, "roomiest_hole's_distance_to_its_atoms_A": {"here": 2.21, "in_the_bulk": 1.76}}, "structure": {"repeat_in_the_plane_A": [[9.4523, 0.0, 0.0], [-3.1508, 11.3603, 0.0]], "lower_crystal": {"fills_the_heights_below_A": -0.218, "vectors_A": [[-3.1508, 0.0, 0.0], [0.0, -11.3603, 0.0], [1.5754, -2.1847, 0.4369]], "atoms_A": [["Mo", 0.0, 5.68, 0.0]]}, "atoms_between_A": [["Mo", 6.303, 5.679, -0.003], ["Mo", 3.151, 5.68, 0.0], ["Mo", -0.001, 5.681, 0.003], ["Mo", 1.587, 3.497, 0.438], ["Mo", 7.889, 3.505, 0.443], ["Mo", 4.742, 3.489, 0.455], ["Mo", 0.019, 1.318, 0.881], ["Mo", 3.168, 1.317, 0.887], ["Mo", 6.317, 1.309, 0.892], ["Mo", -1.572, 10.483, 1.298], ["Mo", 4.715, 10.489, 1.311], ["Mo", 1.564, 10.487, 1.319], ["Mo", -0.018, 8.319, 1.732], ["Mo", 3.129, 8.309, 1.736], ["Mo", 6.282, 8.309, 1.736], ["Mo", 1.562, 6.117, 2.148], ["Mo", 4.724, 6.105, 2.181], ["Mo", -1.593, 6.106, 2.183], ["Mo", 3.186, 3.939, 2.629], ["Mo", 0.027, 3.938, 2.642], ["Mo", 6.337, 3.938, 2.653], ["Mo", 1.622, 1.76, 3.048], ["Mo", 7.914, 1.809, 3.05], ["Mo", 4.765, 1.752, 3.079], ["Mo", 6.326, 10.916, 3.446], ["Mo", 3.105, 10.888, 3.5], ["Mo", 0.009, 10.929, 3.526], ["Mo", -1.641, 8.742, 3.916], ["Mo", 1.5, 8.736, 3.952], ["Mo", 4.663, 8.728, 3.955], ["Mo", 3.061, 6.553, 4.249], ["Mo", -0.089, 6.569, 4.254], ["Mo", 6.241, 6.551, 4.301], ["Mo", 1.716, 4.39, 4.834], ["Mo", 4.893, 4.334, 4.952], ["Mo", 8.02, 4.371, 5.076], ["Mo", 6.457, 2.186, 5.229], ["Mo", 3.312, 2.259, 5.23], ["Mo", 0.18, 2.29, 5.251], ["Mo", 7.953, -0.011, 5.397], ["Mo", -1.549, 11.304, 5.576], ["Mo", 1.526, 11.288, 5.747], ["Mo", -0.225, 9.099, 6.219], ["Mo", 6.046, 9.225, 6.289], ["Mo", 4.432, 6.777, 6.3], ["Mo", 2.886, 8.976, 6.326], ["Mo", 1.205, 6.72, 6.357], ["Mo", -1.935, 7.079, 6.43], ["Mo", 6.752, 0.109, 7.466], ["Mo", -0.014, 0.757, 7.501], ["Mo", 5.21, 2.342, 7.527], ["Mo", 2.619, 1.464, 7.539], ["Mo", 7.913, 2.976, 7.621], ["Mo", 1.105, 3.734, 7.643], ["Mo", 3.718, 4.485, 7.746], ["Mo", 6.398, 5.123, 7.996], ["Mo", -0.375, 5.795, 8.287], ["Mo", 2.382, 6.678, 8.526], ["Mo", 4.999, 7.444, 8.603], ["Mo", 0.733, 8.823, 8.739], ["Mo", -1.868, 8.137, 8.742], ["Mo", 3.299, 9.529, 9.095], ["Mo", 5.899, 10.255, 9.204], ["Mo", -0.924, 10.948, 9.23], ["Mo", 4.775, 0.378, 9.454], ["Mo", 7.426, 1.164, 9.697], ["Mo", 0.607, 1.862, 9.768], ["Mo", 3.228, 2.602, 9.838], ["Mo", 5.859, 3.339, 9.97], ["Mo", -0.931, 4.025, 10.124], ["Mo", 1.713, 4.739, 10.282], ["Mo", 4.353, 5.468, 10.429], ["Mo", 6.983, 6.197, 10.575], ["Mo", 0.167, 6.935, 10.728], ["Mo", 2.792, 7.664, 10.916], ["Mo", 5.421, 8.378, 11.063], ["Mo", -1.407, 9.113, 11.166], ["Mo", 1.181, 9.846, 11.314], ["Mo", 3.808, 10.58, 11.507], ["Mo", -3.011, 11.304, 11.624], ["Mo", 2.741, 0.679, 11.75], ["Mo", 5.343, 1.416, 11.904], ["Mo", 7.99, 2.148, 12.064], ["Mo", 1.172, 2.869, 12.193], ["Mo", 3.8, 3.587, 12.329], ["Mo", 6.435, 4.314, 12.474], ["Mo", -0.388, 5.047, 12.623], ["Mo", 2.243, 5.774, 12.769], ["Mo", 4.878, 6.493, 12.919], ["Mo", -1.943, 7.224, 13.066], ["Mo", 0.671, 7.959, 13.213], ["Mo", 3.291, 8.683, 13.375], ["Mo", 5.92, 9.41, 13.516], ["Mo", -0.912, 10.143, 13.65], ["Mo", 1.7, 10.88, 13.799], ["Mo", 7.481, 0.251, 13.942], ["Mo", 0.662, 0.973, 14.088], ["Mo", 3.284, 1.699, 14.237], ["Mo", 5.908, 2.433, 14.383], ["Mo", 8.536, 3.158, 14.527], ["Mo", 1.713, 3.879, 14.669], ["Mo", 4.338, 4.611, 14.812], ["Mo", 6.965, 5.338, 14.959], ["Mo", 0.142, 6.063, 15.103], ["Mo", 2.766, 6.79, 15.251], ["Mo", 5.397, 7.521, 15.396], ["Mo", -1.434, 8.251, 15.544]], "upper_crystal": {"fills_the_heights_above_A": 15.618, "vectors_A": [[-9.4523, 0.0, 0.0], [3.1508, -11.3603, 0.0], [2.6256, 0.7282, 0.1456]], "atoms_A": [["Mo", 4.338, -2.382, 15.69]]}}, "run_times": ["r²SCAN relaxation of the bulk, in our DFT code (1 atoms): 6 s on 16 vCPUs (AMD EPYC).", "search for the boundary's low forms, on the learned potentials NEP89, PET-MAD-XS and PET-MAD, 3 runs: 1,851 to 1,868 s each on 32 vCPUs (AMD EPYC).", "r²SCAN relaxation of a form of the boundary, in our DFT code, 5 runs (207 to 222 atoms): 315 to 1,137 s each on 16 vCPUs (AMD EPYC, AMD EPYC 9755, Intel Xeon).", "r²SCAN single points of the grains' perfect crystals, in our DFT code (1 atoms): 23 s on 16 vCPUs (Intel Xeon).", "r²SCAN single point of the bicrystal, in our DFT code, 2 runs (211 to 222 atoms): 131 to 138 s each on one H100.", "r²SCAN single points of the grains' perfect crystals, in our DFT code (1 atoms): 14 s on one H100.", "PBEsol relaxation of the bulk, in our DFT code (1 atoms): 7 s on 16 vCPUs (AMD EPYC).", "PBEsol single point of the bicrystal, in our DFT code (211 atoms): 77 s on one H100.", "PBEsol single points of the grains' perfect crystals, in our DFT code (1 atoms): 15 s on one H100.", "RPBE relaxation of the bulk, in our DFT code (1 atoms): 9 s on 16 vCPUs (AMD EPYC).", "RPBE single point of the bicrystal, in our DFT code (211 atoms): 66 s on one H100.", "RPBE single points of the grains' perfect crystals, in our DFT code (1 atoms): 15 s on one H100.", "r²SCAN transmission in our DFT code, 2 runs (312 to 318 atoms): 218 to 247 s each on one H100.", "PBEsol transmission in our DFT code (312 atoms): 222 s on one H100.", "LAK transmission in our DFT code (312 atoms): 276 s on one H100."]}